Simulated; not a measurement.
{"formula": "CsTlZrCl6", "space_group": "P-31c", "property": "relaxed structure and formation energy", "method": {"name": "r²SCAN+rVV10", "program": "our DFT code"}, "notes": ["A learned potential took the relaxation's first steps, and DFT finished it. No distortion of lower symmetry was looked for, except any that an order of spins or orbitals brings, so the crystal may be unstable against one.", "The values with spin–orbit coupling rest on a further run, with no atom moved. All the others leave it out. In our tests on six compounds, our DFT code and VASP differed by 0.01 eV per atom on average in the coupling's effect on the formation energy.", "The hull is built from a list of measured and predicted phases of these elements, in the same method. Most of those were relaxed by a learned potential and then loosely by DFT, which in a few left the potential's cell as it was.", "In our tests the cohesive energies of 22 transition metals missed by 0.4 eV per atom on average, and a compound carries its elements' errors in proportion.", "Without spin–orbit coupling, which lowers free atoms of Tl, Pb, Bi and Po, the cohesive energy is too high.", "Our list of phases has no other structure of this formula, so none was compared.", "The gap of a halide in r²SCAN+rVV10 is typically 25 to 35% too narrow, by our tests."], "values": {"formation_energy_eV_per_atom": -2.027, "energy_above_hull_meV_per_atom": 86, "cohesive_energy_eV_per_atom": 3.91, "band_gap_eV": 3.78, "gap_is_direct": false, "least_direct_gap_eV": 3.84, "density_g_per_cm3": 3.35, "volume_Å3_per_atom": 35.27, "magnetic_order": "none", "formation_energy_with_spin_orbit_eV_per_atom": -2.006, "band_gap_with_spin_orbit_eV": 3.73, "least_direct_gap_with_spin_orbit_eV": 3.79, "dimensions_of_bonding": 3, "is_polar": false, "nearest_neighbours_Å": {"Zr–Cl": 2.48, "Tl–Cl": 3.18, "Cs–Cl": 3.39}, "neighbours": {"Cs": "6 Cl at 3.39 Å [CsCl₆ octahedron, angles 81 to 99°]", "Tl": "6 Cl at 3.18 Å", "Zr": "6 Cl at 2.48 Å [ZrCl₆ octahedron, angles 87 to 93°]", "Cl": "1 Zr at 2.48 Å, 1 Tl at 3.18 Å and 1 Cs at 3.39 Å"}, "lowest_mixture_of_other_formulas": [{"formula": "Cs2ZrCl6", "space_group": "Fm-3m", "share_of_atoms": 0.5, "formation_energy_eV_per_atom": -2.402, "structure_is_from": "the Materials Project"}, {"formula": "Tl2ZrCl6", "space_group": "P2_1/c", "share_of_atoms": 0.5, "formation_energy_eV_per_atom": -1.823, "structure_is_from": "Alexandria"}], "energy_above_that_mixture_meV_per_atom": 86}, "structure": {"cell": {"a": 7.767, "c": 12.151}, "sites": [["Cs", "2b", 0, 0, 0], ["Tl", "2c", "1/3", "2/3", 0.25], ["Zr", "2d", "2/3", "1/3", 0.25], ["Cl", "12i", 0.0663, 0.4134, 0.6323]], "relaxed_in": "r²SCAN+rVV10", "before_relaxation": {"source": "a calculated one from the Alexandria database", "space_group": "P-31c", "cell": {"a": 7.771, "c": 13.708}, "sites": [["Cs", "2b", 0, 0, 0], ["Tl", "2c", "1/3", "2/3", 0.25], ["Zr", "2d", "2/3", "1/3", 0.25], ["Cl", "12i", 0.0678, 0.4078, 0.6445]]}}, "notes_on_the_results": {"notes": ["Through its 6 Cl, Tl shares edges with 3 Zr. Through its 6 Cl, Zr shares edges with 3 Tl. That count leaves out Cs.", "The formation energy is relative to bcc Cs, hcp Tl, ω-Zr (lower in r²SCAN+rVV10 than its usual form) and Cl₂ molecules.", "No moments survive from a start with parallel spins.", "The band gap is indirect, from a point near k = (0.67, −0.33, 0.11) to Γ. The least direct gap lies at a point near k = (0.59, −0.19, 0.26). Here k is in the reciprocal axes of the conventional cell."], "on_the_method": {"known_error": "On compounds with a large volume per atom in our tests, it missed measured formation enthalpies by 0.06 eV per atom and volumes by 1.7% on average. Its competing phases and elements may have used any of our builds. Put on one zero, their energies agreed within 0.13 meV per atom in nine of ten, but about one magnetic run in fifty ended in another state."}}, "run_times": {"relaxation_and_ground_state": ["The learned potential PET-MAD, first guess at the structure, which DFT may not use (18 atoms): 8 s on 4 vCPUs (AMD EPYC).", "Our DFT code, r²SCAN+rVV10 single point, 2 runs (18 atoms): 11 s (12 k-points) and 40 s (18 k-points, spin-polarised) on 4 vCPUs (Intel Xeon).", "Our DFT code, r²SCAN+rVV10 relaxation, 3 runs (18 atoms): from 7 s (75 k-points, 2 steps) to 17 s (18 k-points, 8 steps) on 16 vCPUs, summing to 36 s.", "Our DFT code, r²SCAN+rVV10 single point with band energies, 2 runs (18 atoms, 18 k-points): 8 s (bands at 33 k-points) and 9 s (bands at 21 k-points) on 16 vCPUs (Intel Xeon).", "Our DFT code, r²SCAN+rVV10+SOC single point with band energies (18 atoms, 12 k-points, bands at 13 k-points): 27 s on 16 vCPUs (Intel Xeon).", "Together these used 25 vCPU-minutes."]}}